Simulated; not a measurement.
{"property": "adsorption energy", "adsorbate": "thiophene", "adsorbate_name": "thiophene", "adsorbate_formula": "C4H4S", "surface": "Ru(0001), with a full layer of H in fcc hollows", "series": ["Adsorption of aromatic rings on Ru(0001), with a full layer of H in fcc hollows, changing the ring", "Adsorption of thiophene on Ru(0001), changing how the surface is ended"], "definition": "The energy of the slab with one adsorbate, less those of the relaxed clean slab and the free adsorbate, so that a negative one means binding. It has no zero-point, thermal or spin–orbit term.", "method": "Plane-wave PAW DFT, with a dipole correction and Gaussian smearing of 0.2 eV, extrapolated to none. r²SCAN+rVV10 relaxed the slabs at a cutoff of 570 eV with a shifted 2×2 mesh, and their energies are single points with a shifted 3×3 mesh. rev-vdW-DF2 and vdW-DF2 each relaxed the lowest structure and its references again, with no search of its own (so a looser form may be lower in it) and with the slab scaled to its own lattice, at 510 eV (570 for vdW-DF2). The free adsorbate is in a box, at Γ with 0.01 eV of smearing, relaxed from a conformer that the learned potential OrbMol chose. The DFT code's cutoffs are the middle of a smooth edge, and its single points have its search for lower electronic states. The slab's runs have no spin.", "slab": "The slab was cut from the bulk crystal, with 4 atomic layers. The lowest 2 are held at the bulk's places. Its cell has 64 Ru and 16 H, and one adsorbate on one side, which is 0.99 per nm².", "search": "The learned potential PET-MAD with D3 and another learned potential proposed poses from 240 starts and 50 further moves. DFT took a few steps in 10 trials, and went on to relax 4. The search was for the whole molecule, and didn't look for its reactions, whose products may lie much lower. Starts were put in contact, so a barrier may lie between the gas and a structure here.", "known_errors": "This sort of face wasn't checked against measurements. On others r²SCAN+rVV10 mostly bound small adsorbates too strongly, with mean errors of 23% for atoms, radicals and CO on bare metals, 31% for other molecules there and 41% on bare conducting compounds. Against the RPA on its own structures, on Cu, Ru, Mo and TiN, r²SCAN+rVV10 bound molecules more strongly by 0.42 eV on average (44%, in 38 cases), and atoms and radicals by 0.45 eV (12%, in 17). rev-vdW-DF2 did so by 21% and 13%. In 70 random cases, two searches that were at least as thorough as this one differed by over 0.05 eV in five (by up to 1.2 eV, or about 50%), and in a sixth only one of them found a minimum with the molecule whole. So a lower structure is missed in a few per cent or more. In 25 cases, 1.3 to 2 times the area moved the energy by 0.02 eV on average (1%), and 0.19 at most. On ten metallic faces two more held layers moved CO's and O's energies by 0.06 eV on average (2%), and by 0.13 at most.", "adsorption_energy_eV": {"r²SCAN+rVV10": -0.54, "rev-vdW-DF2": -0.45, "vdW-DF2": -0.41}, "agreement": "The 3 functionals agree on the sign. They span 0.13 eV, or 24% of r²SCAN+rVV10's value.", "log10_of_the_desorption_rate_per_s": {"about": "Only an estimate, which takes the binding energy for the barrier. Its prefactor of 1e16 per second is assumed, and could be off by two or three powers of ten. Each 0.1 eV of error in the energy is about another, and r²SCAN+rVV10 mostly binds too strongly, so the true rate is probably higher, and may lie outside the range. A reaction may come first.", "150 °C": {"r²SCAN+rVV10": 10, "range_over_the_functionals": [10, 11]}, "300 °C": {"r²SCAN+rVV10": 11, "range_over_the_functionals": [11, 12]}}, "in_r²SCAN+rVV10": {"geometry": {"about": "A bond here is a distance within 0.4 Å of the sum of two covalent radii, or 0.3 Å with H.", "binding": "No atom of it is within bonding distance of the surface, and it has no ordinary hydrogen bond.", "pair_that_comes_nearest_to_a_bond_ang": {"adsorbate S to surface Ru": 3.83}, "height_of_its_lowest_C_over_the_outermost_Ru_ang": 3.69, "largest_move_in_the_slab_but_for_H_ang": {"Ru": 0.0}, "shortest_distance_to_its_periodic_images_ang": 6.51}, "parts_of_the_energy_eV": {"straining_the_slab": 0.0, "straining_the_adsorbate": 0.0, "joining_the_two_in_those_shapes": -0.54}, "rVV10's_term_within_the_whole_eV": -0.38, "bader_charges_e": {"net_on_the_adsorbate's_atoms": 0.04}, "dipole_of_the_free_adsorbate_debye": 0.51, "work_function_clean_and_covered_eV": [5.08, 4.83], "d_band_centre_of_the_clean_site_from_the_fermi_level_eV": {"Ru": -1.82}, "structure": {"about": "In Å, from the slab's nearest atom, with z along the outward normal.", "cell_ang": [[10.788, 0.0, 0.0], [-5.394, 9.343, 0.0], [0.0, 0.0, 28.0]], "adsorbate": ["C 1.17 -1.01 2.68", "C 2.52 -1.44 2.66", "C 2.63 -2.80 2.71", "S 1.10 -3.55 2.78", "C 0.28 -2.05 2.74", "H 0.86 0.03 2.64", "H 3.37 -0.78 2.61", "H 3.53 -3.40 2.70", "H -0.80 -2.01 2.77"], "nearest_atoms_of_the_slab": ["H 0.00 0.00 0.00", "H 2.70 0.00 0.00", "H -1.35 -2.36 0.00", "H 4.06 -2.35 0.00", "H 1.35 -2.35 -0.01", "H 2.71 -4.69 0.00", "H -0.01 -4.69 0.00", "H 5.39 -0.02 0.01", "H 5.40 -4.69 0.01", "H 1.35 2.32 0.01", "Ru 2.70 -1.57 -1.03", "Ru 1.35 0.77 -1.03", "Ru 4.05 -3.91 -1.03", "Ru 0.00 -1.57 -1.03", "Ru 1.35 -3.90 -1.03", "H -2.69 -0.01 0.01"]}}, "as_the_other_functionals_relaxed_it": {"rev-vdW-DF2": {"lattice_longer_by_percent": 0.5, "distance_from_its_S_to_Ru_ang": 3.82}, "vdW-DF2": {"lattice_longer_by_percent": 3.6, "distance_from_its_S_to_Ru_ang": 4.08}}, "orbital_levels_from_the_vacuum_eV": {"about": "An empty level within 1.2 eV of the vacuum is left out.", "r²SCAN+rVV10": {"free_adsorbate": {"highest_filled": -6.04}}}, "runs_below": "They are those on the slab with its adsorbate, and any that ran out of memory. The references' had like inputs, and are left out with their warnings. The first steps were stopped after six on purpose, which the DFT code can call a failure.", "run_times": ["relaxations with a learned potential, and not DFT (89 atoms): 44 s on one shared H100.", "search for poses with the learned potential PET-MAD-S 1.6.0 and D3 (89 atoms): 1,027 s on 16 vCPUs (Intel Xeon).", "r²SCAN+rVV10 first steps from several poses in the DFT code, 3 runs (89 atoms): 418 to 4,009 s each on 8 vCPUs (AMD EPYC, Intel Xeon).", "r²SCAN+rVV10 relaxation, 4 runs (89 atoms): 77 to 506 s each on 8 vCPUs (AMD EPYC).", "r²SCAN+rVV10 single point, 4 runs (89 atoms): 317 to 1,160 s each on 8 vCPUs (AMD EPYC, Intel Xeon).", "rev-vdW-DF2 relaxation (89 atoms): 1,011 s on 8 vCPUs (Intel Xeon).", "rev-vdW-DF2 single point (89 atoms): 218 s on 8 vCPUs (Intel Xeon).", "vdW-DF2 relaxation (89 atoms): 2,665 s on 8 vCPUs (Intel Xeon).", "vdW-DF2 single point (89 atoms): 256 s on 8 vCPUs (Intel Xeon)."]}